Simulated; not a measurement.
{"formula": "W3Si4", "space_group": "I4/mmm", "property": "optical response and colour of a metal", "method": {"name": "r²SCAN", "program": "dft", "known_error": "In our tests on 21 metals, its reflectance near 633 nm missed the measured one by 4 percentage points in the median, but by 19 to 28 in copper, TiN and AuAl₂, and in an earlier test by 38 in VN."}, "notes": ["The spectrum is that of independent particles, without local fields or spin–orbit coupling. The free electrons' damping isn't calculated, but taken as 0.1 eV. The transitions between bands are smeared by 0.1 eV, and their lifetimes, which would smooth peaks and dips, are left out.", "A reflectance is a flat surface's at normal incidence, and the colour is that of its mirror reflection in daylight. They and ε are means over polarisations. The film is free-standing and has that mean ε, and the sunlight is AM1.5G. The sphere is far smaller than the wavelength, and a value for a range is a mean over photon energy.", "The lowest plasmon is taken as the first energy at which ε₁ rises through zero with an ε₂ under 2, or under 5 if that zero is sharp. The strongest peak of energy loss can lie far higher. Over 8 eV ε₁ often grazes zero, so the plasmon can be many eV wide, and another zero could have counted. Its energy hasn't been tested against measurement."], "structure": {"cell": {"a": 3.183, "c": 18.991}, "sites": [["W", "2a", 0, 0, 0], ["W", "4e", 0, 0, 0.2949], ["Si", "4e", 0, 0, 0.1405], ["Si", "4e", 0, 0, 0.4312]], "relaxed_in": "r²SCAN", "starting_structure": "a calculated one from the Alexandria database"}, "values": {"unscreened_plasma_energy_of_free_electrons_eV": 2.75, "least_unscreened_plasma_energy_over_polarisations_eV": 2.67, "polarisation_of_plasmon_and_onset": "none, as they are those of the mean ε", "lowest_plasmon_eV": 23.28, "interband_onset_eV": null, "reflectance_percent": {"450 nm": 47, "550 nm": 50, "633 nm": 51, "650 nm": 51}, "permittivity_at_633_nm": {"ε1": 14, "ε2": 25}, "interband_ε2": {"0.5 eV": 36, "0.75 eV": 21, "1 eV": 17, "1.25 eV": 20, "1.5 eV": 20, "2 eV": 25, "3 eV": 16, "5 eV": 19}, "colour_CIELAB": {"L*": 76, "a*": 1, "b*": 3, "C*": 3}, "sunlight_absorbed_by_an_opaque_piece_percent": 50, "daylight_through_a_10_nm_film_percent": 21, "width_of_hyperbolic_range_eV": 0.0, "absorption_of_a_small_sphere_in_water_um2_per_um3": {"400 to 700 nm": 8.6, "700 to 1350 nm": 3.3}, "mean_interband_ε2_from_800_to_2500_nm": 21}, "ground_state": {"method": "r²SCAN", "program": "dft", "energy_above_hull_meV_per_atom": 0, "magnetic_order": "none"}, "notes_on_the_results": {"notes": ["The free electrons' plasma energy is 2.75 eV (2.7 across c and 2.9 along c). The mean ε₁ first rises through zero at 0.55 eV, but with an ε₂ of 38 that is too damped to count as a plasmon. The lowest zero that is sharp, or has little loss, is the plasmon at 23.28 eV.", "Up to 8 eV, the mean ε₂ of the transitions between bands has local peaks of 25 at 2.0 eV and 23 at 5.5 eV. It is already over 1 at 0.3 eV, the lowest energy that is looked at, so no onset is given. A clear window, in which it stays under 1 just above the plasmon, is looked for only where the plasmon lies under 5 eV.", "At 633 nm, by axis, ε is 16 + 31i across c and 11 + 11i along c. Depending on the polarisation, it reflects 56% across c and 39% along c, a contrast of 17 points.", "The absorption of a small sphere of it in water has no strong, clear peak between 0.5 and 5 eV, but rises to 21 μm² per μm³ by 5 eV. The sphere's plasmon needs ε₁ near −3.5 and a small ε₂.", "From 5.83 eV to 6.32 eV, ε₁ is negative for one polarisation and positive for another, and that is the widest of several such stretches. But to count as hyperbolic it has to be larger in size than ε₂ in both, and no such range is 0.05 eV wide. Within that stretch it comes nearest at 6.26 eV, where ε is −0.75 + 19i across c and 0.83 + 20i along c."]}, "run_times": {"this_property": ["r²SCAN single point with independent-particle optics (7 atoms, 675 k-points, 46 empty bands): 2.4 min on 4 vCPUs (AMD EPYC)."]}}